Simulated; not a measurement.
{"formula": "Re3B", "space_group": "Cmcm", "property": "relaxed structure and ground state", "method": {"name": "BLYP", "program": "dft", "in_general": "The crystal is relaxed with density functional theory in a plane-wave PAW code, using BLYP, a GGA functional, with spin. DFT starts from a learned potential's guess (PET-MAD or PET-OMat) where that lies near the starting structure, and from the starting structure too where the guess goes far. A few collinear magnetic orders are tried wherever a moment survives, and the relaxation keeps the starting symmetry unless such an order lowers it. All this is at 0 K, for perfectly ordered crystals, without zero-point energy, spin–orbit coupling, a Hubbard U or long-range dispersion forces.", "caveats": ["This is the usual orthorhombic Re₃B. A monoclinic form has been made under high pressure, of which we have no coordinates."]}, "structure": {"cell": {"a": 2.932, "b": 9.513, "c": 7.463}, "sites": [["Re", "4c", 0, 0.0779, 0.25], ["Re", "8f", 0, 0.3681, 0.0674], ["B", "4c", 0, 0.7557, 0.25]], "relaxed_in": "BLYP", "starting_structure": "a measured one from the Crystallography Open Database", "before_relaxation": {"space_group": "Cmcm", "cell": {"a": 2.89, "b": 9.313, "c": 7.258}, "sites": [["Re", "4c", 0, 0.0738, 0.25], ["Re", "8f", 0, 0.3655, 0.062], ["B", "4c", 0, 0.756, 0.25]]}}, "values": {"volume_Å3_per_atom": 13.01, "density_g_per_cm3": 18.17, "formation_energy_eV_per_atom": -0.123, "band_gap_eV": 0.0, "magnetic_order": "none"}, "measured": ["Measured at an unlisted temperature: a = 2.890 Å, b = 9.313 Å and c = 7.258 Å (Acta Chemica Scandinavica, 1960; COD 1511311). The relaxed volume is 6.6% larger. In the measured cell, the relaxed fractional coordinates put every atom within 0.05 Å of its measured place."], "notes_on_the_results": {"notes": ["Relaxed Re₃B: space group Cmcm, 8 atoms in the primitive cell, 13.01 Å³ per atom, 18.17 g/cm³", "Neighbours: Re1 has 2 B at 2.24 Å (82° apart) and 12 Re (8 at 2.83, 2 at 2.93 and 2 at 3.08 Å). Re2 has 3 B (2 at 2.27 and 1 at 2.65 Å, the nearest two 80° apart) and 11 Re at 2.70 to 3.08 Å. B has 8 Re (2 at 2.24, 4 at 2.27 and 2 at 2.65 Å).", "Formation energy: −0.123 eV per atom, from hcp Re (space group P6_3/mmc) and α-rhombohedral B (space group R-3m).", "Magnetism: no moments. No lower state came from starting with parallel spins.", "Band gap (BLYP): none, so it is a metal. The density of states at the Fermi level, averaged over about 0.1 eV, is 0.59 per eV per atom."]}, "run_times": {"this_calculation": ["BLYP single point, 5 runs (8 atoms): from 8 s (288 k-points, spin-polarised, light settings) to 18 s (864 k-points) on 4 vCPUs, summing to 56 s.", "BLYP relaxation (8 atoms, 432 k-points, 6 steps): 19 s on 4 vCPUs (Intel Xeon).", "BLYP relaxation (8 atoms, 864 k-points, 4 steps): 6 s on 16 vCPUs (AMD EPYC).", "BLYP single point with band energies (8 atoms, 432 k-points, bands at 360 k-points): 17 s on 4 vCPUs (Intel Xeon).", "Together these used 7.7 vCPU-minutes."]}}